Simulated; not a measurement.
{"guest": "I", "face": "tetragonal MoSi₂(112)", "about": "I in place of Si, from the face inwards. That bears on whether it gathers at the face of a growing film of MoSi2, or is buried in it. The face was cut from the crystal with a = 3.22, c = 7.87 Å, with Si outermost. Its outer atoms shift off their symmetric places, in patterns that lie within 0.02 eV a cell of one another.", "method": "Plane-wave PAW DFT in VASP 6.6.1, with its usual datasets at 450 eV. rev-vdW-DF2 made the structures, from the proposals of the learned potential PET-MAD. RPBE, BEEF-vdW and r²SCAN+rVV10 are single points on those, with all lengths scaled to each one's own lattice. The face is an ideal one, in a small cell with no other defect, and energies are electronic unless they say otherwise. The slab is Mo20Si48, 10.3 Å thick with its lowest 20 atoms held, in a cell of 0.83 nm² by 24 Å. Its k-mesh is 3×2 shifted for structures and 4×4 shifted for energies, which are extrapolated from a Gaussian smearing of 0.2 eV, and have a dipole correction. The slab's runs have no spin, and each state was tested for a magnet from one start in rev-vdW-DF2. As the clean slab relaxed, an atom moved by 0.34 Å from the ideal cut. Against rev-vdW-DF2's, lengths are +0.5% in RPBE, +0.0% in BEEF-vdW, -0.5% in r²SCAN+rVV10. The guest is counted from HI less ½ H2, in the gas, and the atom that it replaces from solid Si, which needn't be in equilibrium with this compound.", "search": "One Si atom was replaced in each of 4 of its planes. At each site, PET-MAD relaxed 32 starts up to 1.5 Å off the site, and DFT the lowest one or two that stayed within 2.4 Å of it and left the other atoms on theirs. Any structure in which whole planes of the film had slid was set aside, even if lower, since these values are for the unfaulted film. The guest may be lower between the atoms, on top of the face, or where a neighbour has filled the site, none of which is sought here, and nor is any barrier.", "known_errors": ["Our check against measurements, mostly quoted ones, had only lone atoms in pure metals, with no halogen and only two on a lattice site. It added the interstitials' zero-point energies. For the deepest H's energy against the enthalpy of solution in the bulk, in 14 cases (H), rev-vdW-DF2 was off by a mean 0.11 eV (24% of their mean size), and by 21% in the changes between them, which met our mark. The first figure is 42% in RPBE, 52% in BEEF-vdW and 23% in r²SCAN+rVV10. For the face's state against the deepest, beside the enthalpy of segregation, in 15 cases (C, S, Si and H), rev-vdW-DF2 was off by a mean 0.29 eV (23% of their mean size), and by 56% in the changes between them, which missed our mark. The first figure is 25% in RPBE, 25% in BEEF-vdW and 30% in r²SCAN+rVV10. Those on a lattice site were off by 0.70 eV (50%) and 0.75 eV (79%), against measurements that we had marked beforehand as weak.", "In random samples, the differences between a case's states and tops moved by a mean 0.01 eV (1% of their mean size) and at most 0.10 eV, in 174 cases, with two more k-points each way in rev-vdW-DF2. Lone atoms' formation energies then moved by a mean 0.01 eV (1% of their mean size) and at most 0.14 eV, in 171 cases. The Bader charges' grid wasn't tested.", "Our DFT code, a second code with its own datasets, differed on the energies between states and tops by a mean 0.02 eV (1% of their mean size) and at most 0.14 eV, in 122 cases, and in r²SCAN+rVV10 by a mean 0.02 eV (1% of their mean size) and at most 0.15 eV, in 122 cases. It didn't repeat the formation energies.", "On lattice sites, a larger slab moved those differences in rev-vdW-DF2 by a mean 0.11 eV (13% of their mean size) and at most 0.53 eV, in 18 cases, and the formation energies by a mean 0.09 eV (5% of their mean size) and at most 0.59 eV, in 20 cases.", "Between the atoms, a larger slab moved those differences in rev-vdW-DF2 by a mean 0.08 eV (4% of their mean size) and at most 0.37 eV, in 9 cases, and the formation energies by a mean 0.05 eV (4% of their mean size) and at most 0.20 eV, in 9 cases.", "With three times the starts, on the same potential, 1 of 119 states and 1 of 15 tops were new or over 0.05 eV lower."], "sites": [{"site_under_the_outermost_atoms_Å": 0.0, "the_guest_lies": "beside or over the vacancy, rather than in it", "formation_energy_eV": {"rev-vdW-DF2": -0.72, "RPBE": -0.11, "BEEF-vdW": -0.53, "r²SCAN+rVV10": -0.57, "range": "0.61 eV, 126% of their mean size", "signs": "agree"}, "energy_over_that_at_4.4_Å_eV": {"rev-vdW-DF2": -4.3, "RPBE": -4.5, "BEEF-vdW": -4.57, "r²SCAN+rVV10": -4.71, "range": "0.41 eV, 9% of their mean size", "signs": "agree"}, "in_rev-vdW-DF2": {"move_off_the_site_Å": 1.82, "height_over_the_clean_face's_outermost_atoms_Å": 1.42, "nearest_neighbours_Å": {"Mo": [2.8]}, "bader_charge_e": -0.38, "largest_move_of_a_film_atom_Å": 0.16, "it_and_its_neighbours_Å": "I 0.00 0.00 1.42; Mo -0.04 -1.15 -1.13"}}, {"site_under_the_outermost_atoms_Å": 0.5, "the_guest_lies": "beside or over the vacancy, rather than in it", "formation_energy_eV": {"rev-vdW-DF2": -0.67, "RPBE": -0.13, "BEEF-vdW": -0.52, "r²SCAN+rVV10": -0.66, "range": "0.54 eV, 109% of their mean size", "signs": "agree"}, "energy_over_that_at_4.4_Å_eV": {"rev-vdW-DF2": -4.26, "RPBE": -4.51, "BEEF-vdW": -4.56, "r²SCAN+rVV10": -4.8, "range": "0.54 eV, 12% of their mean size", "signs": "agree"}, "in_rev-vdW-DF2": {"move_off_the_site_Å": 2.0, "height_over_the_clean_face's_outermost_atoms_Å": 1.27, "nearest_neighbours_Å": {"Si": [2.62], "Mo": [2.9]}, "bader_charge_e": -0.37, "largest_move_of_a_film_atom_Å": 0.35, "it_and_its_neighbours_Å": "I 0.00 0.00 1.27; Si -1.76 -1.49 0.04; Mo -1.29 0.99 -1.13"}}, {"site_under_the_outermost_atoms_Å": 2.5, "the_guest_lies": "in the site", "formation_energy_eV": {"rev-vdW-DF2": 3.61, "RPBE": 4.44, "BEEF-vdW": 4.09, "r²SCAN+rVV10": 4.25, "range": "0.83 eV, 20% of their mean size", "signs": "agree"}, "energy_over_that_at_4.4_Å_eV": {"rev-vdW-DF2": 0.03, "RPBE": 0.06, "BEEF-vdW": 0.05, "r²SCAN+rVV10": 0.11, "range": "0.08 eV, of values near zero", "signs": "too near zero to tell"}, "in_rev-vdW-DF2": {"move_off_the_site_Å": 0.14, "height_over_the_clean_face's_outermost_atoms_Å": -2.34, "nearest_neighbours_Å": {"Mo": [2.62, 2.64, 2.67, 2.67, 2.7], "Si": [2.75, 2.78, 2.79, 2.79, 2.89, 3.19]}, "bader_charge_e": -0.28, "largest_move_of_a_film_atom_Å": 0.54, "it_and_its_neighbours_Å": "I 0.00 0.00 -2.34; Mo -0.01 2.33 -1.13; Mo -0.01 -2.33 -1.10; Mo 2.28 1.19 -3.05; Mo -2.29 1.18 -3.05; Mo 0.00 0.05 -5.04; Si 0.00 -2.36 -3.77; Si -2.36 -1.15 -1.41; Si 0.00 2.41 -3.75; Si 2.34 -1.16 -1.37; Si -0.21 -0.09 0.53; Si 2.24 1.18 -0.40"}}, {"site_under_the_outermost_atoms_Å": 4.4, "the_guest_lies": "in the site", "formation_energy_eV": {"rev-vdW-DF2": 3.58, "RPBE": 4.38, "BEEF-vdW": 4.04, "r²SCAN+rVV10": 4.14, "range": "0.80 eV, 20% of their mean size", "signs": "agree"}, "in_rev-vdW-DF2": {"move_off_the_site_Å": 0.1, "height_over_the_clean_face's_outermost_atoms_Å": -4.26, "nearest_neighbours_Å": {"Mo": [2.6, 2.65, 2.67, 2.67, 2.7], "Si": [2.76, 2.76, 2.8, 2.81, 3.05]}, "bader_charge_e": -0.28, "largest_move_of_a_film_atom_Å": 0.38, "it_and_its_neighbours_Å": "I 0.00 0.00 -4.26; Mo 0.00 2.30 -3.04; Mo 0.00 -2.34 -3.02; Mo 2.29 1.16 -5.01; Mo -2.29 1.16 -5.01; Mo 0.00 0.02 -6.96; Si -2.41 -1.19 -3.62; Si 2.41 -1.19 -3.62; Si 0.00 2.38 -5.73; Si 0.00 -2.39 -5.75; Si 0.00 0.05 -1.21"}}], "doubts": ["Some of these results are doubtful; see the notes after them."], "notes_on_the_results": {"doubts": ["The state at 2.5 Å isn't the lowest that was found. A structure with one of the film's atoms moved by over 1.5 Å lies 0.17 eV lower, in rev-vdW-DF2 on the structures' mesh, and such structures weren't sought for themselves."]}, "run_times": ["rev-vdW-DF2 single points on a crystal at several volumes in VASP, 2 runs (2 to 3 atoms): 395 to 444 s each on 16 vCPUs (AMD EPYC).", "RPBE single points on a crystal at several volumes in VASP, 2 runs (2 to 3 atoms): 23 to 72 s each on 16 vCPUs (AMD EPYC).", "BEEF-vdW single points on a crystal at several volumes in VASP, 2 runs (2 to 3 atoms): 395 to 454 s each on 16 vCPUs (AMD EPYC).", "r²SCAN+rVV10 single points on a crystal at several volumes in VASP, 2 runs (2 to 3 atoms): 367 to 568 s each on 16 vCPUs (AMD EPYC).", "a search with the learned potential PET-MAD, 6 runs (68 atoms): 62 to 119 s each on 16 vCPUs (AMD EPYC).", "rev-vdW-DF2 relaxation of a slab in VASP, with the learned potential PET-MAD choosing the steps, 9 runs (68 atoms): 590 to 1,851 s each on 16 vCPUs (AMD EPYC, Intel Xeon).", "rev-vdW-DF2 single point on a slab in VASP, with Bader's charges by critic2, 5 runs (68 atoms): 572 to 1,451 s each on 16 vCPUs (AMD EPYC).", "RPBE, BEEF-vdW and r²SCAN+rVV10 single points on a slab in VASP, 5 runs (68 atoms): 2,379 to 3,320 s each on 16 vCPUs (AMD EPYC, Intel Xeon).", "rev-vdW-DF2 test for spin in VASP, 5 runs (68 atoms): 769 to 1,111 s each on 16 vCPUs (AMD EPYC, Intel Xeon).", "rev-vdW-DF2 relaxation of a molecule, and its single points in four functionals, in VASP, 2 runs (2 atoms): 132 to 291 s each on 16 vCPUs (AMD EPYC, Intel Xeon)."]}